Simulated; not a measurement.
{"formula": "LiNiGeO4", "space_group": "Imma", "property": "relaxed structure and formation energy", "method": {"name": "r²SCAN+U (U = 2.4 eV on Ni)", "program": "dft", "known_error": "On oxides and halides with a U in our tests, it missed measured formation enthalpies by 0.03 eV per atom and volumes by 1% on average. Its competing phases and elements may have used any of our builds. Put on one zero, their energies agreed within 0.13 meV per atom in nine of ten, but about one magnetic run in fifty ended in another state."}, "notes": ["A learned potential took the relaxation's first steps, and DFT finished it. No distortion of lower symmetry was looked for, except any that an order of spins or orbitals brings, so the crystal may be unstable against one.", "The hull is built from a list of measured and predicted phases of these elements, in the same method. Most of those were relaxed by a learned potential and then loosely by DFT, which in a few left the potential's cell as it was.", "The energies of the metals with a U, and of O₂, F₂ and Cl₂, each have a shift that is fitted to measured formation enthalpies.", "A label such as O1 counts that element's sites, in the structure's order.", "The formation energy is relative to bcc Li, Ni's fitted energy, diamond Ge and O₂'s fitted energy.", "Our list of phases has no other structure of this formula, so none was compared.", "In our tests on oxides, the gap in r²SCAN with a U missed measured ones by 0.5 eV on average, and was about as often too wide as too narrow.", "r²SCAN+U can choose the wrong magnetic order, or give one to a crystal that really has none."], "caution": "Some of these results are doubtful; see the notes after them.", "structure": {"cell": {"a": 5.635, "b": 5.635, "c": 8.465}, "sites": [["Li", "4e", 0, 0.25, 0.6191], ["Ni", "4a", 0, 0, 0], ["Ge", "4c", 0.25, 0.25, 0.25], ["O", "8h", 0, 0.0261, 0.2487], ["O", "8i", 0.2237, 0.25, 0.0231]], "relaxed_in": "r²SCAN+U (U = 2.4 eV on Ni)", "before_relaxation": {"source": "a calculated one, made by putting other elements into a structure from the Materials Project or the Crystallography Open Database and relaxing it with the learned potential PET-OMat", "space_group": "Imma", "cell": {"a": 5.705, "b": 5.723, "c": 8.534}, "sites": [["Li", "4e", 0, 0.25, 0.6203], ["Ni", "4a", 0, 0, 0], ["Ge", "4c", 0.25, 0.25, 0.25], ["O", "8h", 0, 0.0261, 0.2488], ["O", "8i", 0.2235, 0.25, 0.0212]]}}, "values": {"formation_energy_eV_per_atom": -1.733, "energy_above_hull_meV_per_atom": 7, "band_gap_eV": 0.48, "gap_is_direct": false, "least_direct_gap_eV": 0.86, "density_g_per_cm3": 5.0, "volume_Å3_per_atom": 9.6, "magnetic_order": "ferromagnetic", "kind_of_order_is_decided_in_this_method": true, "net_moment_μB_per_formula_unit": 1.0, "dimensions_of_bonding": 3, "is_polar": false, "nearest_neighbours_Å": {"Ge–O": 1.89, "Ni–O": 1.9, "Li–O": 1.92}, "neighbours": {"Li": "4 O (2 at 1.92 and 2 at 1.97 Å) [LiO₄ tetrahedron, angles 105 to 111°]", "Ni": "6 O (4 at 1.90 and 2 at 2.11 Å) [NiO₆ octahedron, uneven bonds, angles 81 to 99°]", "Ge": "6 O (4 at 1.89 and 2 at 1.93 Å) [GeO₆ octahedron, angles 84 to 96°]", "O1": "2 Ge at 1.89 Å, 1 Li at 1.92 Å and 1 Ni at 2.11 Å", "O2": "2 Ni at 1.90 Å, 1 Ge at 1.93 Å and 1 Li at 1.97 Å"}, "shortest_distances_of_other_pairs_Å": {"Ni–Ni": 2.82, "Ge–Ge": 2.82, "Ni–Ge": 2.91, "Li–Ni": 3.31, "Li–Ge": 3.34, "Li–Li": 3.46}, "lowest_mixture_of_other_formulas": [{"formula": "Ni2GeO4", "space_group": "Fd-3m", "share_of_atoms": 0.5, "formation_energy_eV_per_atom": -1.587, "structure_is_from": "the Materials Project"}, {"formula": "Li2GeO3", "space_group": "C2/c", "share_of_atoms": 0.429, "formation_energy_eV_per_atom": -2.207, "structure_is_by_analogy": true}, {"formula": "O2", "share_of_atoms": 0.071}], "energy_above_that_mixture_meV_per_atom": 7}, "notes_on_the_results": {"notes": ["Through its 4 O, Li shares corners with 6 Ni and 6 Ge. Through its 6 O, Ni shares edges with 2 Ni and 4 Ge, and corners with 6 Li. Through its 6 O, Ge shares edges with 4 Ni and 2 Ge, and corners with 6 Li.", "The Li₂GeO₃ in the mixture lies 5 meV per atom below a measured form, which is in space group Cmc2_1 (COD 8103600).", "Occupations of the d shells' natural orbitals, out of 1 for each spin, with U = 2.4 eV on Ni: Ni, majority 1.00 × 3, 0.99, 0.60 and minority 1.00 × 3, 0.35, 0.24.", "The electrons with a U may settle in several states, and this is the lowest that a search found in this cell.", "The band gap is indirect, from Γ to a point near k = (0.5, 0.44, 0.5). Both edges of the gap belong to the majority spin. The least direct gap within one spin lies at a point near k = (0.33, 0.47, 0.5). Here k is in the reciprocal axes of the conventional cell."]}, "run_times": {"relaxation_and_ground_state": ["The learned potential PET-OMat, first guess at the structure, which DFT may not use (14 atoms): 10 s on 4 vCPUs (AMD EPYC).", "r²SCAN+U single point, 22 runs: from 5 s (14 atoms, 5×5×5 k-mesh, light settings) to 4.9 min (56 atoms, 80 k-points, spin-polarised) on 4 vCPUs, summing to 12 min.", "r²SCAN+U single point (56 atoms, 48 k-points, spin-polarised, light settings): 4 s on one H100 GPU.", "r²SCAN+U search for the lowest filling of the orbitals, 3 runs (14 atoms, 16 k-points, spin-polarised, light settings): 11 to 20 s each on 4 vCPUs (Intel Xeon 6975P-C), summing to 42 s.", "r²SCAN+U relaxation (14 atoms, 5×5×5 k-mesh, spin-polarised, 7 steps): 30 s on 4 vCPUs (Intel Xeon 6975P-C).", "r²SCAN+U relaxation, 2 runs (spin-polarised): 11 s (14 atoms, 320 k-points, 5 steps) and 60 s (56 atoms, 80 k-points, 4 steps) on 16 vCPUs (AMD EPYC).", "r²SCAN+U single point with band energies (14 atoms, 320 k-points, bands at 154 k-points, spin-polarised): 3 s on one H100 GPU.", "r²SCAN+U single point with band energies, 2 runs (14 atoms, 320 k-points, spin-polarised): 17 s (bands at 15 k-points) and 33 s (bands at 24 k-points) on 4 vCPUs.", "Together these used 77 vCPU-minutes and 7 s of an H100."]}}